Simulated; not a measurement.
{"material": "amorphous SiO₂/largely crystalline HfO₂ with an oxide layer of 75% Pr and 25% Sr", "family": "dipole layers between amorphous silica and largely crystalline hafnia", "design": {"dopant": "Sr", "codopant": "Pr", "share": 75}, "added_cations_1e14_per_cm2": {"Pr": 5.44, "Sr": 1.81}, "method": "Learned potentials made this structure. NEP89 quenched the two films, and PET-MAD relaxed them, and then, with every mass set to 25 u, melted the middle of the stack at 5000 K, held it at 3200 K for 4.5 ps, cooled it to 1400 K in 9 ps and then to 100 K, and relaxed it. r²SCAN in our DFT code at 500 eV (PAW, Γ point, dipole correction) then relaxed it for up to 12 steps, towards 0.12 eV/Å. Atoms tagged 0 stayed where the potentials put them, and those tagged 2 moved as one body. The undoped stacks' and crystalline oxides' values were calculated beforehand in our DFT code, with the same PAW files. A threshold shift is the vacuum step of a blank, which is the same stack with a layer of HfO₂, less this stack's. The learned potential is poor for open 4f shells, so it melted La in place of Pr, and only the DFT relaxation tells the two apart. There Pr is trivalent, with its 4f electrons held in the core, so their levels are left out of the gap.", "check_against_measurements": "This method missed its check: for six elements, differences between mean shifts were 0.32 V off, where 0.25 was allowed and predicting no change gives 0.44. That supports a large change's direction, and not its size. The other quantities are unchecked. No measured shift was compared for Pr. Measured with Sr alone, in other stacks: the most negative of five caps of unknown dose (Kirsch et al., Applied Physics Letters, 2008), whose shifts were 0.25 to 0.6 V in size (Sivasubramani et al., VLSI Symposium 2007).", "limits": "There is no silicon channel, gate metal or fixed charge, and the layer was put at the interface by hand. The potentials have no explicit long-range electrostatics. PET-MAD's energies favour large dipoles more than r²SCAN's do, so it probably exaggerates differences between layers. The slab's free faces can set its gap. The melt's height is fixed by an assumed volume for each oxide, which the added thickness mostly repeats.", "note": "This is one small glass. Its step scatters from glass to glass by 0.6 to 1.2 V, depending on the layer, so only the mean of many is a prediction. A state's shares are as our DFT code divides it among the atoms, and another division would give other shares.", "caution": "Some of these results are doubtful; see the notes after them.", "zero_of_the_shifts": "The blank only adds HfO₂ to HfO₂, which should shift nothing, yet its vacuum step lies 0.26 ± 0.05 V from that of the stack with no layer, for an unknown cause. So the zero of these shifts is unsure by about that much, and those from the blank were mostly more negative than the measured ones.", "threshold_shift_of_all_cells_V": {"mean": -0.801, "standard_error": 0.067, "cells": 128, "mean_from_the_stack_with_no_layer": -0.536}, "r2SCAN": {"vacuum_step_hafnia_less_silica_eV": -1.413, "slab_gap_eV": 4.026, "highest_filled_state_shares": {"O": 0.95, "Si": 0.01, "Hf": 0.01, "Pr": 0.03, "Sr": 0.01}, "lowest_empty_state_shares": {"O": 0.39, "Si": 0.0, "Hf": 0.61, "Pr": 0.0, "Sr": 0.0}, "threshold_shift_V": -0.448, "largest_force_left_eV_per_angstrom": 0.068, "dopants": {"Pr": {"effective_coordination_number": 6.1, "oxygen_bond_angstrom": 2.463, "share_of_its_oxygens_on_Si": 0.29, "share_of_its_oxygens_on_Hf": 0.67}, "Sr": {"effective_coordination_number": 4.0, "oxygen_bond_angstrom": 2.451, "share_of_its_oxygens_on_Si": 0.62, "share_of_its_oxygens_on_Hf": 0.25}}, "Si_O_Si_bridges": 44, "oxygens_on_one_Si": 8, "O_O_bonds": 0}, "structure_from_the_learned_potentials": {"cell_angstrom": [10.5, 10.5, 29.0], "elements": "O O O O Si O Si O O O O O Si O O Si Si Si O Si Si O O O Si O Si O O Si O O O Si O O O O O Si Si O O Si O O O O O Si Si O O O O O O Si Si O Si O O O Si Si O O Si O O Si O Hf Hf O O O O O O O O O O O O Hf O O Hf Hf O O O Hf Hf O O Hf O Hf Hf O Hf Hf Hf Hf O O Hf O Hf O O O O O O O O O O Hf O O O O Hf Hf Hf Hf O O O O Hf O Hf O O Hf O O O O O O O O O Pr Pr O O Pr Pr O Sr O Pr Pr Sr", "tags": "0100111100100001010001101111000100100000111011001000101111110001101011012121122222111221122212221112111211211122221211112111212221121222222121111111111111111111111", "positions_angstrom": [[7.958, 3.794, 7.451], [6.134, 8.359, 9.824], [5.118, 6.359, 5.151], [9.864, 5.05, 5.9], [2.89, 9.707, 9.344], [3.256, 3.8, 9.078], [4.004, 3.477, 13.107], [7.509, 8.458, 12.055], [9.252, 0.925, 7.602], [0.346, 1.408, 5.469], [2.738, 4.508, 13.035], [6.62, 9.999, 7.465], [1.799, 3.466, 8.413], [5.679, 4.941, 7.24], [5.818, 0.955, 5.292], [1.37, 8.059, 11.188], [1.825, 1.175, 6.147], [7.037, 7.47, 10.876], [1.164, 7.209, 6.358], [4.845, 2.131, 5.842], [5.746, 4.946, 5.607], [5.866, 3.793, 9.531], [9.015, 0.04, 12.445], [1.703, 10.051, 6.152], [0.928, 1.326, 10.219], [3.608, 6.969, 13.536], [6.714, 5.102, 12.866], [7.433, 3.708, 12.532], [5.318, 7.782, 7.48], [0.31, 5.913, 6.932], [3.46, 8.271, 5.806], [5.227, 4.542, 13.495], [8.858, 8.914, 8.631], [5.643, 9.071, 8.414], [2.75, 8.755, 10.658], [2.117, 8.838, 8.231], [7.311, 4.863, 5.142], [4.976, 3.59, 5.09], [1.847, 2.175, 7.435], [2.095, 8.552, 6.632], [9.448, 7.541, 9.185], [10.288, 0.29, 9.776], [7.656, 0.602, 9.721], [9.296, 1.217, 5.973], [7.399, 5.785, 14.151], [3.954, 5.503, 10.978], [4.357, 10.012, 8.732], [9.771, 6.56, 7.957], [8.308, 6.847, 10.089], [6.4, 3.652, 7.924], [5.002, 7.804, 5.88], [8.697, 2.614, 5.396], [0.261, 7.821, 10.075], [8.28, 0.032, 5.423], [0.825, 9.062, 12.366], [8.176, 9.025, 14.586], [4.359, 3.008, 11.523], [8.896, 0.056, 8.929], [7.814, 9.632, 13.111], [1.71, 6.622, 11.811], [6.719, 10.214, 5.827], [3.318, 1.574, 5.569], [5.481, 2.404, 7.352], [0.886, 2.863, 9.663], [0.119, 0.042, 12.683], [8.514, 4.124, 5.954], [2.335, 0.664, 9.735], [6.064, 8.851, 5.203], [4.353, 4.091, 10.234], [6.423, 6.168, 11.648], [1.253, 4.799, 7.664], [3.095, 5.972, 12.357], [6.314, 2.431, 22.086], [8.891, 9.285, 19.718], [7.779, 2.428, 23.478], [2.305, 2.282, 18.158], [7.302, 2.795, 18.807], [1.061, 5.931, 22.089], [1.062, 9.435, 22.086], [1.064, 2.434, 22.095], [9.037, 9.444, 21.888], [3.825, 7.685, 23.845], [7.676, 7.659, 20.067], [10.268, 0.679, 20.286], [2.616, 3.888, 16.103], [6.631, 4.176, 23.908], [3.788, 9.445, 21.889], [1.145, 0.677, 18.61], [2.406, 9.603, 18.133], [3.824, 4.183, 23.855], [5.201, 7.679, 22.379], [7.784, 5.928, 23.477], [10.019, 2.001, 18.09], [1.386, 7.684, 23.898], [9.04, 2.432, 21.896], [5.195, 0.681, 22.378], [6.021, 4.26, 18.282], [0.142, 8.346, 16.058], [3.761, 10.49, 15.588], [10.445, 0.684, 22.38], [2.504, 0.699, 20.124], [6.282, 7.648, 18.482], [3.698, 9.47, 19.709], [6.637, 7.679, 23.904], [3.547, 5.921, 19.848], [6.25, 0.912, 18.477], [7.784, 9.432, 23.475], [3.536, 2.516, 19.759], [10.353, 9.556, 18.295], [1.324, 0.912, 16.408], [2.534, 5.931, 23.475], [6.311, 9.43, 22.089], [2.532, 2.432, 23.483], [9.071, 4.183, 23.852], [2.425, 4.32, 19.656], [1.38, 0.681, 23.907], [7.045, 0.832, 16.597], [6.073, 7.419, 16.418], [2.435, 7.533, 19.549], [7.766, 0.496, 19.73], [9.071, 0.68, 23.853], [7.476, 5.737, 18.424], [4.995, 4.127, 20.194], [9.06, 6.105, 19.748], [6.628, 0.681, 23.904], [4.787, 2.348, 18.038], [3.822, 0.684, 23.851], [1.383, 4.185, 23.91], [10.449, 7.684, 22.376], [8.985, 2.264, 19.773], [3.051, 1.897, 16.163], [10.448, 4.18, 22.384], [10.297, 6.291, 18.099], [9.038, 5.934, 21.892], [9.076, 7.685, 23.845], [3.791, 5.929, 21.892], [2.532, 9.436, 23.473], [3.788, 2.436, 21.897], [5.196, 4.177, 22.383], [10.238, 7.719, 20.256], [6.312, 5.927, 22.093], [1.138, 7.872, 17.929], [4.948, 7.742, 20.204], [7.907, 8.809, 17.851], [5.259, 9.535, 18.257], [3.858, 2.334, 14.197], [5.903, 4.256, 16.363], [6.562, 0.12, 13.351], [4.988, 0.748, 20.197], [2.45, 7.198, 16.565], [9.778, 4.176, 20.077], [9.468, 10.382, 16.202], [4.184, 5.742, 15.683], [0.847, 1.239, 11.852], [0.367, 0.139, 14.248], [5.856, 9.613, 15.536], [8.512, 6.624, 15.961], [9.346, 4.474, 16.046], [6.657, 1.733, 11.394], [4.762, 5.956, 18.24], [0.648, 4.086, 17.404], [2.072, 8.984, 14.897], [7.56, 3.206, 15.044]]}, "structure_after_r2SCAN": {"cell_angstrom": [10.5, 10.5, 29.0], "elements": "O O O O Si O Si O O O O O Si O O Si Si Si O Si Si O O O Si O Si O O Si O O O Si O O O O O Si Si O O Si O O O O O Si Si O O O O O O Si Si O Si O O O Si Si O O Si O O Si O Hf Hf O O O O O O O O O O O O Hf O O Hf Hf O O O Hf Hf O O Hf O Hf Hf O Hf Hf Hf Hf O O Hf O Hf O O O O O O O O O O Hf O O O O Hf Hf Hf Hf O O O O Hf O Hf O O Hf O O O O O O O O O Pr Pr O O Pr Pr O Sr O Pr Pr Sr", "tags": "0100111100100001010001101111000100100000111011001000101111110001101011012121122222111221122212221112111211211122221211112111212221121222222121111111111111111111111", "positions_angstrom": [[7.958, 3.794, 7.451], [6.145, 8.38, 9.825], [5.118, 6.359, 5.151], [9.864, 5.05, 5.9], [2.894, 9.714, 9.33], [3.266, 3.811, 9.039], [4.082, 3.568, 13.017], [7.759, 8.46, 11.92], [9.252, 0.925, 7.602], [0.346, 1.408, 5.469], [2.821, 4.593, 12.974], [6.62, 9.999, 7.465], [1.799, 3.466, 8.413], [5.679, 4.941, 7.24], [5.818, 0.955, 5.292], [1.383, 8.062, 11.158], [1.825, 1.175, 6.147], [7.086, 7.48, 10.83], [1.164, 7.209, 6.358], [4.845, 2.131, 5.842], [5.746, 4.946, 5.607], [5.89, 3.825, 9.508], [9.141, 0.138, 12.412], [1.703, 10.051, 6.152], [0.948, 1.344, 10.174], [3.737, 7.079, 13.408], [6.824, 5.133, 12.804], [7.498, 3.727, 12.435], [5.318, 7.782, 7.48], [0.31, 5.913, 6.932], [3.46, 8.271, 5.806], [5.306, 4.628, 13.404], [8.858, 8.914, 8.631], [5.643, 9.071, 8.414], [2.764, 8.758, 10.634], [2.117, 8.838, 8.231], [7.311, 4.863, 5.142], [4.976, 3.59, 5.09], [1.847, 2.175, 7.435], [2.095, 8.552, 6.632], [9.444, 7.536, 9.176], [10.314, 0.292, 9.754], [7.668, 0.599, 9.73], [9.296, 1.217, 5.973], [7.58, 5.808, 14.047], [3.99, 5.578, 10.882], [4.357, 10.012, 8.732], [9.771, 6.56, 7.957], [8.289, 6.788, 10.002], [6.4, 3.652, 7.924], [5.002, 7.804, 5.88], [8.697, 2.614, 5.396], [0.25, 7.811, 10.076], [8.28, 0.032, 5.423], [0.879, 9.091, 12.32], [8.459, 9.038, 14.457], [4.387, 3.081, 11.446], [8.903, 0.054, 8.934], [7.993, 9.622, 13.002], [1.742, 6.644, 11.802], [6.719, 10.214, 5.827], [3.318, 1.574, 5.569], [5.481, 2.404, 7.352], [0.878, 2.883, 9.644], [0.243, 0.093, 12.638], [8.514, 4.124, 5.954], [2.349, 0.683, 9.682], [6.064, 8.851, 5.203], [4.376, 4.148, 10.17], [6.445, 6.23, 11.64], [1.253, 4.799, 7.664], [3.174, 6.047, 12.285], [6.8, 2.515, 21.864], [9.35, 9.337, 19.52], [8.265, 2.512, 23.257], [2.706, 2.388, 17.982], [7.733, 2.883, 18.651], [1.547, 6.015, 21.867], [1.547, 9.519, 21.864], [1.55, 2.518, 21.874], [9.523, 9.528, 21.666], [4.311, 7.769, 23.623], [8.138, 7.727, 19.868], [10.746, 0.785, 20.073], [3.094, 4.012, 15.968], [7.117, 4.26, 23.686], [4.274, 9.529, 21.668], [1.593, 0.76, 18.416], [2.854, 9.697, 17.948], [4.309, 4.267, 23.634], [5.687, 7.763, 22.158], [8.27, 6.012, 23.256], [10.432, 2.085, 17.851], [1.872, 7.768, 23.676], [9.525, 2.516, 21.675], [5.681, 0.765, 22.156], [6.465, 4.34, 18.058], [0.506, 8.349, 15.873], [4.135, 10.553, 15.411], [10.931, 0.768, 22.159], [2.983, 0.784, 19.918], [6.732, 7.693, 18.297], [4.159, 9.552, 19.492], [7.122, 7.763, 23.682], [3.996, 6.001, 19.643], [6.704, 1.026, 18.301], [8.27, 9.517, 23.253], [3.975, 2.612, 19.552], [10.806, 9.629, 18.105], [1.731, 0.976, 16.235], [3.019, 6.015, 23.253], [6.797, 9.514, 21.868], [3.018, 2.516, 23.261], [9.557, 4.267, 23.63], [2.872, 4.412, 19.468], [1.865, 0.765, 23.685], [7.511, 0.896, 16.431], [6.476, 7.472, 16.247], [2.902, 7.614, 19.329], [8.256, 0.555, 19.482], [9.556, 0.764, 23.631], [7.942, 5.809, 18.199], [5.448, 4.214, 19.98], [9.543, 6.17, 19.516], [7.114, 0.765, 23.682], [5.213, 2.413, 17.848], [4.307, 0.768, 23.63], [1.869, 4.269, 23.688], [10.934, 7.768, 22.154], [9.443, 2.346, 19.55], [3.444, 1.944, 15.987], [10.933, 4.264, 22.162], [10.814, 6.337, 17.918], [9.524, 6.018, 21.67], [9.561, 7.769, 23.623], [4.277, 6.013, 21.67], [3.018, 9.52, 23.251], [4.274, 2.52, 21.676], [5.682, 4.261, 22.161], [10.705, 7.795, 20.04], [6.798, 6.011, 21.871], [1.59, 7.959, 17.704], [5.414, 7.812, 19.992], [8.393, 8.803, 17.616], [5.739, 9.613, 18.061], [3.979, 2.34, 14.0], [6.33, 4.264, 16.162], [6.676, 0.013, 13.248], [5.471, 0.823, 19.998], [2.93, 7.385, 16.341], [10.241, 4.249, 19.839], [9.813, 10.405, 16.095], [4.618, 5.856, 15.528], [0.934, 1.296, 11.799], [0.6, 0.216, 14.169], [6.23, 9.68, 15.489], [8.911, 6.774, 15.756], [9.82, 4.652, 15.804], [6.637, 1.728, 11.402], [5.21, 6.024, 18.027], [1.083, 4.166, 17.186], [2.427, 9.075, 14.683], [8.112, 3.333, 14.866]]}, "notes_on_the_results": {"known_limit": "Where our DFT code holds a lanthanide's 4f shell in the core, it uses pslibrary's PAW files with an added f projector. That projector was set by agreement with VASP, so a repeat in VASP isn't wholly independent. "}, "run_times": ["melt and quench of 2 cells with the learned potential PET-MAD, 64 runs (163 atoms): 2,326 to 5,967 s each on 4 vCPUs (AMD EPYC, Intel Xeon).", "r²SCAN relaxation in our DFT code, 128 runs (163 atoms): 181 to 1,067 s each on 16 vCPUs (AMD EPYC, Intel Xeon).", "HSE06 single point in our DFT code, 4 runs (163 atoms): 485 to 1,467 s each on 16 vCPUs (AMD EPYC, Intel Xeon)."]}